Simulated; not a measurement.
{"title": "SnCl₄(g) → SnCl₃* + Cl*, at two neighbouring top atoms (bare Si and bare Si) on otherwise H-covered Si(111)", "sort": "dissociative adsorption", "process": "epitaxy on Si from the vapour, or its doping, pretreatment or contamination", "equation": "SnCl₄(g) → SnCl₃* + Cl*", "surface": "H-covered Si(111): unreconstructed. Each dangling bond bears H, except at the reacting site. The site is two neighbouring top atoms (Si and Si), which are bare. What it costs to uncover a site isn't counted. In the equation, * marks a group on the surface.", "molecules": ["tin tetrachloride"], "series": [{"series": "dissociative adsorption, as the face changes (reaction: SnCl₄(g) → SnCl₃* + Cl*; crystal: Si; cover of the other sites: H)", "what_changes": "the face", "here": "(111), at two neighbouring top atoms (bare Si and bare Si)"}, {"series": "dissociative adsorption, as the reaction changes (crystal: Si; face: (111); cover of the other sites: H; at two neighbouring top atoms (bare Si and bare Si))", "what_changes": "the reaction", "here": "SnCl₄(g) → SnCl₃* + Cl*"}], "method": {"slab": "The slab has 8 atomic layers, and was built at the bulk's r²SCAN+rVV10 lattice constants. Its lowest two layers are held, as is the underside's ending of H. The top's reconstruction and cover were chosen, and weren't tested against others. For this record DFT relaxed all but the 27 held atoms of the slab's 88 (Si₇₂H₁₆), in a periodic cell of 11.53 by 11.53 Å at 120° (1.15 nm²) that is 30 Å high.", "dft": "Plane-wave PAW DFT in our DFT code, with a cutoff of 510 eV (around which the plane waves fade out), a 2×2 mesh of k-points shifted from Γ by 0.5 and 0.5 of a step, Gaussian smearing of 0.02 eV and a dipole correction. Each gas is one molecule in a box, at the same cutoff. Structures were converged on r²SCAN+rVV10's own forces, to 0.03 eV/Å unless a doubt says otherwise, by our optimiser, in which a learned potential only chooses the next point. Each energy is then a single point with a search for lower electronic states, magnetic ones included. The values in HSE06-D3(BJ), rev-vdW-DF2 and RPBE are such single points on r²SCAN+rVV10's structures, and not those methods' own minima or saddles. RPBE has no dispersion term, so can put a state that dispersion binds, as it does a large adsorbed molecule, far too high.", "search": "Paths were searched with the potential PET-MAD (PET-MAD-S 1.6, learned from r²SCAN without spin), with D3(BJ) added. From 2 choices of reacting atoms it relaxed 80 poses with the bonds half made, tried to climb from 2 of them to saddles, and drove the bonds from 10 other starts, and found 10 paths, repeats included. One of the lowest paths was then tried in DFT. A lower path, or another reaction altogether, may exist. Any barrier between the gas and the path's start wasn't searched for in DFT.", "zero_point_terms": "They are harmonic, from the vibrations of 12 atoms at and around the reacting bonds, with all the others held. Each is for r²SCAN+rVV10's own states, and needn't suit a method whose value is between others."}, "known_errors": ["This sort of step missed our check against measurements. Against 3 measured activation energies of hydrides' and HCl's sticking on Si(001) and Ge(001), with zero-point terms added and the lowest of our mechanisms for each, r²SCAN+rVV10 was off by 0.33 eV on average (98% of their mean size), and too low in each. On the same structures the error was 0.26 eV (77%) in HSE06-D3(BJ), 0.21 eV (62%) in rev-vdW-DF2, 0.19 eV (57%) in RPBE. An apparent activation energy of sticking is only a rough measure of the saddle's energy from the gas.", "In 94 random steps of this kind, a second search with two to four times the tries found a path more than 0.1 eV lower, or one with no barrier, in 6, where barriers averaged 1.0 eV. Six slower ones hadn't ended, and neither search can find a mechanism that wasn't among its routes.", "On our structures, mostly of non-metals, VASP's single points repeated 133 of r²SCAN+rVV10's barriers to 0.008 eV on average (1% of their mean size), and 159 reaction energies to 0.012 eV (1%). A finer k-mesh moved such values by under 0.01 eV on average (under 1%), and by 0.17 eV at most.", "Energies are electronic ones, extrapolated to no smearing, with no zero-point, thermal or entropy terms and no spin–orbit coupling. They hold for this slab and coverage, and the slab's size wasn't varied for this case."], "reacting_bonds": {"site_and_mechanism": "SnCl₃ goes to a surface Si atom and Cl to the other", "bonds_to_form": ["Sn89–Si1", "Cl90–Si5"], "bonds_to_break": ["Sn89–Cl90"]}, "outcome": "No barrier was found along this path. DFT followed it downhill to the reacted state. It starts 0.36 eV below the reactants apart, with the gas's nearest atom 3.2 Å from one of the surface's.", "values": [{"quantity": "barrier from the path's start to its end", "definition": "No saddle was found, in r²SCAN+rVV10. The other methods didn't test that.", "eV": {"r²SCAN+rVV10": 0.0}}, {"quantity": "reaction energy", "definition": "The energy of the path's end less that of the reactants apart. It's negative where the step releases energy. The product is the minimum in which this path ends, and may not be the lowest.", "eV": {"r²SCAN+rVV10": -3.32, "HSE06-D3(BJ)": -3.63, "rev-vdW-DF2": -3.39, "RPBE": -2.37}, "agreement": "The slab's 3 methods with dispersion agree on the sign, and span 0.31 eV, or 9% of r²SCAN+rVV10's value. RPBE, without dispersion, has the same sign as r²SCAN+rVV10.", "zero_point_term_to_add_eV": {"r²SCAN+rVV10": 0.03}}], "states": {"about": "All of these are r²SCAN+rVV10's, unless a key names another method. An atom's number is its place in the cell, and a bonded neighbour is any atom within about 1.3 times the sum of the covalent radii, which at a saddle can be a mere contact. Energies count from the surface before the step, with any arriving gas far away. Bader's charges are left out where their basins were doubtful, and on a slab with covalent bonds between like atoms, where their signs can mislead. Löwdin's are on another scale, and are too positive by the electrons that their orbitals miss, as their mean shows. Atoms' moments are Hirshfeld's. A slab's gap and edges are those of the whole thin slab at its k-points, surface states and underside included, so they aren't the material's own. Those points omit Γ, so they can overstate even the slab's gap, and serve only to compare states. Where a molecule has no bound empty level, its LUMO is a state of its box. The dipole is the whole cell's, and is positive where its positive end is on top.", "in_order": [{"state": "the surface before the step", "is": "a minimum", "bonded_neighbours_Å": {"Si1": "Si10 2.33, Si14 2.33, Si13 2.33", "Si5": "Si18 2.33, Si14 2.33, Si17 2.33"}, "loewdin_charges_e": {"Si1": 0.03, "Si5": 0.03, "mean of all atoms": 0.04}, "moments_muB": {"cell": 0.0, "Si1": -0.58, "Si5": 0.58}, "gap_eV": {"r²SCAN+rVV10": 1.05, "HSE06-D3(BJ)": 1.42}, "band_edges_from_the_vacuum_eV": {"r²SCAN+rVV10": {"highest_filled": -5.02, "lowest_empty": -3.98}, "HSE06-D3(BJ)": {"highest_filled": -5.24, "lowest_empty": -3.82}}, "dipole_e_Å": -0.02}, {"state": "the arriving gas", "is": "a molecule of SnCl₄", "lengths_Å": {"Sn89–Cl90": 2.29}, "bonded_neighbours_Å": {"Sn89": "Cl90 2.29, Cl93 2.30, Cl91 2.30, Cl92 2.30", "Cl90": "Sn89 2.29"}, "loewdin_charges_e": {"Sn89": 1.33, "Cl90": -0.27, "mean of all atoms": 0.05}, "homo_lumo_gap_eV": {"r²SCAN+rVV10": 4.75, "HSE06-D3(BJ)": 5.72}}, {"state": "the path's start", "is": "no minimum, but the point from which DFT's free relaxation began, as the potential's search placed it", "energy_eV": -0.36, "lengths_Å": {"Sn89–Si1": 4.6, "Cl90–Si5": 3.76, "Sn89–Cl90": 2.31}}, {"state": "the path's end", "is": "a minimum", "energy_eV": -3.32, "lengths_Å": {"Sn89–Si1": 2.61, "Cl90–Si5": 2.08, "Sn89–Cl90": 3.97}, "bonded_neighbours_Å": {"Si1": "Si13 2.35, Si14 2.35, Si10 2.36, Sn89 2.61", "Si5": "Cl90 2.08, Si14 2.34, Si18 2.34, Si17 2.35", "Sn89": "Cl92 2.33, Cl91 2.33, Cl93 2.34, Si1 2.61", "Cl90": "Si5 2.08"}, "loewdin_charges_e": {"Si1": -0.02, "Si5": 0.38, "Sn89": 1.01, "Cl90": -0.22, "mean of all atoms": 0.04}, "gap_eV": {"r²SCAN+rVV10": 1.25, "HSE06-D3(BJ)": 1.67}, "dipole_e_Å": -0.7}]}, "structures": {"about": "Positions in Å of the reacting groups and the atoms that hold them, with the vacuum along +z. The slab is periodic in its plane, so two bonded atoms may be printed a cell apart. The minima and saddles are r²SCAN+rVV10's.", "the path's start": "Si1 0.00 2.20 17.62; Si5 1.93 5.55 17.60; Si10 0.00 -0.02 16.91; Si13 -1.93 3.32 16.92; Si14 1.92 3.32 16.94; Si17 -0.01 6.65 16.92; Si18 3.85 6.66 16.91; Sn89 0.23 2.40 22.20; Cl90 0.84 4.24 20.95; Cl91 1.80 0.75 21.93; Cl92 0.11 2.97 24.43; Cl93 -1.82 1.62 21.51", "the path's end": "Si1 -0.01 2.23 17.63; Si5 1.94 5.55 17.62; Si10 -0.01 -0.02 16.94; Si13 -1.95 3.35 16.91; Si14 1.95 3.32 16.91; Si17 0.00 6.66 16.90; Si18 3.86 6.65 16.85; Sn89 -0.10 2.23 20.24; Cl90 2.02 5.54 19.70; Cl91 1.94 1.65 21.23; Cl92 -0.84 4.13 21.36; Cl93 -1.59 0.63 21.08"}, "run_times": ["relaxations with the learned potential PET-MAD and D3(BJ) (88 atoms): 55 s on 8 vCPUs (AMD EPYC).", "r²SCAN+rVV10 relaxation in our DFT code, with the learned potential PET-MAD choosing the steps, 5 runs (88 atoms): 64 to 160 s each on 16 vCPUs (AMD EPYC).", "r²SCAN+rVV10 single point in our DFT code, with a search for lower electronic states, 7 runs (88 to 93 atoms): 140 to 241 s each on 16 vCPUs (AMD EPYC, Intel Xeon).", "search for the step's paths with the learned potential PET-MAD and D3(BJ) (93 atoms): 543 s on 16 vCPUs (AMD EPYC).", "r²SCAN+rVV10 relaxation of a molecule in our DFT code, with the learned potential PET-MAD choosing the steps (5 atoms): 12 s on 8 vCPUs (AMD EPYC).", "r²SCAN+rVV10 single point of a molecule in our DFT code, with a search for lower electronic states (5 atoms): 16 s on 8 vCPUs (AMD EPYC).", "r²SCAN+rVV10 search for saddles and their ends in our DFT code, with the learned potential PET-MAD choosing the steps (93 atoms): 2,060 s on 16 vCPUs (Intel Xeon).", "rev-vdW-DF2 single point of a molecule in our DFT code, with a search for lower electronic states (5 atoms): 15 s on 8 vCPUs (AMD EPYC).", "RPBE single point of a molecule in our DFT code, with a search for lower electronic states (5 atoms): 8 s on 8 vCPUs (AMD EPYC).", "HSE06-D3(BJ) single point of a molecule in our DFT code, with a search for lower electronic states (5 atoms): 21 s on 8 vCPUs (AMD EPYC).", "rev-vdW-DF2 single point in our DFT code, with a search for lower electronic states, 2 runs (88 to 93 atoms): 65 to 106 s each on 16 vCPUs (AMD EPYC).", "RPBE single point in our DFT code, with a search for lower electronic states, 2 runs (88 to 93 atoms): 96 to 125 s each on 16 vCPUs (AMD EPYC, Intel Xeon).", "HSE06-D3(BJ) single point in our DFT code, with a search for lower electronic states (88 atoms): 16 s on one H200.", "HSE06-D3(BJ) single point in our DFT code, with a search for lower electronic states (93 atoms): 18 s on one H100.", "r²SCAN+rVV10 force constants by finite differences in our DFT code, 2 runs (88 to 93 atoms): 1,219 to 2,196 s each on 16 vCPUs (AMD EPYC, Intel Xeon).", "r²SCAN+rVV10 force constants by finite differences in our DFT code (5 atoms): 138 s on 8 vCPUs (AMD EPYC)."]}